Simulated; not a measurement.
{"property": "binding energies and charge levels of a defect pair", "host": "rutile GeO₂", "formula": "GeO2", "space_group": "P4_2/mnm", "defect": "As on a site of Ge next to a vacancy of Ge", "symbol": "As_Ge–v_Ge", "method": "The defects' values and the gaps are calculated by DFT, and not measured. The main ones are the hybrid HSE06's, with PBE0's and r²SCAN's beside them where those were obtained. The program is the DFT code (and for some runs version 0.2.0), a plane-wave PAW code, at 420 eV, with one mean-value k-point in each supercell. In every functional the cell is held at r²SCAN's lattice, and the host's sites and the distances between them are r²SCAN's. At each charge r²SCAN relaxed many starts in the small cell (sites, bonds made or broken, spins and random moves), and the best of those in the main cell. HSE06 then relaxed the best few at the charges that might be stable, with further starts where a carrier might settle on one atom. PBE0, whose gap is wider, relaxed HSE06's lowest states again. Charged cells have Kumagai and Oba's correction (Phys. Rev. B 89, 195205), by our own code, with the static permittivity. Band edges are the perfect crystal's in the same functional, a hybrid's from a coarse mesh plus r²SCAN's change to a fine one, and they aren't shifted to the measured gap. As a check of the size, r²SCAN's lowest structures were relaxed again in the large cell. There is no spin–orbit coupling, dispersion term or vibrational energy. Each run's spin is collinear and fixed. Open shells with no net spin were tried only on dangling bonds in a covalent crystal, or where some moments had turned over by themselves. Holes on separate anions were mostly tried only with parallel spins, so their net spin is undecided.", "known_error": "Against 60 measured levels of pairs, most of them in Si and none a deep one in an oxide, this method's HSE06 missed by 0.09 eV on average and by at most 0.42, so close levels or spins may be in the wrong order, and 14 of the 60 came out metastable or at or beyond a band's edge. Against 18 measured binding energies HSE06 missed by 0.21 eV on average and by at most 0.74, nearly always binding too strongly. Other functionals' values weren't checked against measurements. Levels in wide-gap oxides and nitrides are probably less sure, since they move with the share of exact exchange. The large cell moved about 95% of r²SCAN's levels and bindings by 0.09 eV or less, though it tends to move a layered host's further. Searching 61 defects again, with three times the random moves, found a lower state in HSE06 for 5 of them, by 0.2 to 0.5 eV, and at 7 of 183 stable charges.", "definitions": "The two parts are nearest neighbours of their kinds of site, and an interstitial lies beside its partner or on an atom beside it. A binding energy is the separate parts' energy less the pair's, so it's positive where they attract. At a fixed charge the parts share it in the cheapest way that their counted states allow, which may leave a hole (h⁺) or an electron (e⁻) to the crystal. At a given Fermi level each has its own stable charge, and electrons come and go at that level. A neutral defect is the lowest of its neutral state and its charged ones with their carriers given to the crystal, at the band's edge or self-trapped. Each charge has the lowest sites, shape and spin that were found for it, so a level may join states on unlike sites. Levels are thermodynamic. Stable charges, structures and unlabelled values are HSE06's. A level at or just beyond an edge is of a localised state, and may lie inside the real gap, above all where HSE06's is too narrow. Another functional's values are for the same charges, from its own valence band, and may lie outside its own gap. They're left out where no such state was obtained in it, or its lowest isn't counted. A state isn't counted if a carrier has over 30% of its weight spread on the far half of the atoms, so shallow, hydrogen-like levels are missing, and such a donor or acceptor shows as charged across the gap. Nor is one in which the host breaks down at an extreme charge, by joining its anions with more holes than the parts bring or by further atoms leaving their sites, though most that have a milder charge's shape do count, as do most pairs with v_O at +2. Such states weren't searched in full. A state's energy is its cell's less the perfect cell's, with its electrons exchanged at the valence band's top and no reservoir for its atoms. Its nearest atoms are in Å from its middle. An atom's moment is the spin in its share of the cell, which can be a neighbour's dangling bond's. A small v is a vacancy.", "notes_with_values_in_HSE06_unless_they_name_another_method": ["Some of these results are doubtful; see the notes after them."], "band_gap_eV": {"HSE06": 3.74, "PBE0": 4.47, "r2SCAN": 2.52}, "binding_energies": {"at_fixed_charge": [{"reaction": "As_Ge(+1) + v_Ge(0) → As_Ge–v_Ge(+1)", "binding_eV": {"HSE06": 0.41, "PBE0": 0.41, "r2SCAN": 0.48}}, {"reaction": "As_Ge(+1) + v_Ge(-1) → As_Ge–v_Ge(0)", "binding_eV": {"HSE06": 1.01, "PBE0": 1.02, "r2SCAN": 0.97, "r2SCAN_in_the_large_cell": 0.94}}, {"reaction": "As_Ge(+1) + v_Ge(-3) → As_Ge–v_Ge(-2)", "binding_eV": {"HSE06": 1.62, "PBE0": 1.62, "r2SCAN": 1.52, "r2SCAN_in_the_large_cell": 1.57}}, {"reaction": "As_Ge(+1) + v_Ge(-4) → As_Ge–v_Ge(-3)", "binding_eV": {"HSE06": 1.88, "PBE0": 1.88, "r2SCAN": 1.9, "r2SCAN_in_the_large_cell": 1.88}}], "by_fermi_level_in_HSE06": [{"fermi_level": "the valence band's top", "reaction": "As_Ge(+1) + v_Ge(0) → As_Ge–v_Ge(+1)", "doubt": "Undecided, since in HSE06 it would move by -0.3 eV with the rearranged states that aren't counted.", "binding_eV": {"HSE06": 0.41}}, {"fermi_level": "mid-gap", "reaction": "As_Ge(+1) + v_Ge(-3) + e⁻ → As_Ge–v_Ge(-3)", "binding_eV": {"HSE06": 1.72}}, {"fermi_level": "the conduction band's bottom", "reaction": "As_Ge(-1) + v_Ge(-4) → As_Ge–v_Ge(-3) + 2 e⁻", "binding_eV": {"HSE06": 1.62}}], "between_neutral_defects_in_HSE06": {"binding_eV": {"HSE06": 3.05}, "with_their_carriers_in_the_crystal": ["As_Ge(+1)"]}, "further_apart_in_r2SCAN": {"charge": -3, "about": "Some pairings beyond nearest neighbours, on the nearest pair's kinds of site, each relaxed once at its spin, with no search. A negative energy means that it's bound more strongly.", "pairings": [{"sites_apart_Å": 4.41, "energy_above_the_nearest_pair_eV": {"r2SCAN": 1.02}}]}}, "stable_charges_in_HSE06": [1, 0, -2, -3], "charge_transition_levels": [{"transition": "(+1/0)", "above_valence_band_eV": {"HSE06": 1.1, "PBE0": 1.49, "r2SCAN": 0.28, "r2SCAN_in_the_large_cell": 0.28}, "below_conduction_band_in_HSE06_eV": 2.64}, {"transition": "(0/-2)", "above_valence_band_eV": {"HSE06": 1.49, "PBE0": 1.88, "r2SCAN": 0.46, "r2SCAN_in_the_large_cell": 0.42}, "below_conduction_band_in_HSE06_eV": 2.25}, {"transition": "(-2/-3)", "above_valence_band_eV": {"HSE06": 1.77, "PBE0": 2.16, "r2SCAN": 0.95, "r2SCAN_in_the_large_cell": 1.03}, "below_conduction_band_in_HSE06_eV": 1.97}], "levels_of_metastable_charges_between": [{"transition": "(0/-1)", "above_valence_band_eV": {"HSE06": 1.58, "r2SCAN": 0.31}, "below_conduction_band_in_HSE06_eV": 2.16}, {"transition": "(-1/-2)", "above_valence_band_eV": {"HSE06": 1.4, "r2SCAN": 0.62}, "below_conduction_band_in_HSE06_eV": 2.33}], "parts_alone": {"As_Ge": {"stable_charges_in_HSE06": [1, -1], "charge_transition_levels": [{"transition": "(+1/-1)", "above_valence_band_eV": {"HSE06": 3.61, "PBE0": 4.0, "r2SCAN": 2.68, "r2SCAN_in_the_large_cell": 2.64}, "below_conduction_band_in_HSE06_eV": 0.13}], "levels_of_metastable_charges_between": [{"transition": "(0/-1)", "above_valence_band_eV": {"HSE06": 3.42, "PBE0": 3.81, "r2SCAN": 2.59}, "below_conduction_band_in_HSE06_eV": 0.32}]}, "v_Ge": {"stable_charges_in_HSE06": [0, -1, -2, -3, -4], "charge_transition_levels": [{"transition": "(0/-1)", "above_valence_band_eV": {"HSE06": 1.7, "PBE0": 2.09, "r2SCAN": 0.78}, "below_conduction_band_in_HSE06_eV": 2.04}, {"transition": "(-1/-2)", "above_valence_band_eV": {"HSE06": 1.76, "PBE0": 2.14, "r2SCAN": 0.58, "r2SCAN_in_the_large_cell": 0.57}, "below_conduction_band_in_HSE06_eV": 1.98}, {"transition": "(-2/-3)", "above_valence_band_eV": {"HSE06": 1.83, "PBE0": 2.23, "r2SCAN": 0.9, "r2SCAN_in_the_large_cell": 0.9}, "below_conduction_band_in_HSE06_eV": 1.91}, {"transition": "(-3/-4)", "above_valence_band_eV": {"HSE06": 2.03, "PBE0": 2.42, "r2SCAN": 1.32, "r2SCAN_in_the_large_cell": 1.34}, "below_conduction_band_in_HSE06_eV": 1.71}]}}, "states": [{"method": "HSE06", "charge": 3, "stable_for_fermi_levels_eV": null, "net_spin_μB": 4, "structure": "One As lies on a 6-fold site of Ge, with 6 O at 1.72 to 1.92 Å. A 6-fold site of Ge is empty, 2.78 Å from the As. Of the host's other atoms, these have drawn together: O–O from 2.42 to 1.20 Å. Of the host's other atoms, these have drawn apart: Ge–O from 1.91 to 2.64 Å, O–Ge from 1.88 to 2.53 Å and Ge–O from 1.91 to 2.96 Å. Its largest moments, in μB, are 1.03 on O, 0.86 on O, 0.86 on O, 0.78 on O and 0.13 on O.", "energy_eV": {"HSE06": 3746.005}, "of_which_Kumagai_Oba_correction_eV": 0.546}, {"method": "HSE06", "charge": 2, "stable_for_fermi_levels_eV": null, "net_spin_μB": 1, "structure": "One As lies on a 6-fold site of Ge, with 6 O at 1.72 to 1.92 Å. A 6-fold site of Ge is empty, 2.77 Å from the As. Of the host's other atoms, these have drawn together: O–O from 2.42 to 1.33 Å. Of the host's other atoms, these have drawn apart: Ge–O from 1.91 to 2.65 Å and Ge–O from 1.91 to 2.67 Å. Its largest moments, in μB, are 0.88 on O, 0.88 on O, -0.47 on O and -0.47 on O. With opposed moments it may be a broken-symmetry stand-in, in which case the true spin state and the gaps to other spins may differ.", "energy_eV": {"HSE06": 3745.967}, "of_which_Kumagai_Oba_correction_eV": 0.035}, {"method": "HSE06", "charge": 1, "stable_for_fermi_levels_eV": [0.0, 1.1], "net_spin_μB": 2, "structure": "One O lies between the sites, with 1 O at 1.20 Å. One As lies on a 6-fold site of Ge, with 6 O at 1.72 to 1.94 Å. A 6-fold site of Ge is empty, 1.06 Å from the O and 2.78 Å from the As. A 3-fold site of O is empty, 1.32 Å from the O and 3.37 Å from the As. The two empty sites are 1.91 Å apart. Those two atoms are 3.35 Å apart. Its largest moments, in μB, are 1.08 on O and 0.66 on O.", "energy_eV": {"HSE06": 3745.604}, "of_which_Kumagai_Oba_correction_eV": -0.101, "nearest_atoms": ["O 0.21 -0.38 1.02", "As 0.39 0.57 -2.19", "O 1.08 -0.30 1.84", "O -0.52 1.36 -0.97", "O 1.26 -0.35 -1.02", "O 1.69 1.91 -2.28", "O 1.21 -0.27 -3.68", "O -0.46 1.40 -3.68", "O -0.99 -0.79 -2.31", "O 1.76 1.95 0.60", "O -0.58 1.44 2.15", "Ge -1.92 -1.72 -1.01", "Ge -1.93 -1.70 2.19", "O -2.50 -2.29 0.59", "O -0.46 -2.90 -0.84"], "next_state_found": {"method": "HSE06", "higher_by_eV": {"HSE06": 0.1}, "net_spin_μB": 0, "structure": "One O lies between the sites, with 2 O at 1.42 to 1.43 Å. One As lies on a 6-fold site of Ge, with 6 O at 1.73 to 1.90 Å. A 6-fold site of Ge is empty, 1.08 Å from the O and 3.38 Å from the As. A 3-fold site of O is empty, 1.49 Å from the O and 3.88 Å from the As. The two empty sites are 1.91 Å apart. Those two atoms are 4.21 Å apart."}}, {"method": "HSE06", "charge": 0, "stable_for_fermi_levels_eV": [1.1, 1.49], "net_spin_μB": 1, "structure": "One O lies between the sites, with 1 O at 1.29 Å and 1 Ge at 2.17 Å. One As lies on a 6-fold site of Ge, with 6 O at 1.71 to 1.95 Å. A 6-fold site of Ge is empty, 1.56 Å from the O and 2.75 Å from the As. A 3-fold site of O is empty, 1.11 Å from the O and 3.36 Å from the As. The two empty sites are 1.91 Å apart. Those two atoms are 3.66 Å apart. Its largest moments, in μB, are 0.58 on O and 0.34 on O.", "energy_eV": {"HSE06": 3746.704}, "of_which_Kumagai_Oba_correction_eV": 0, "nearest_atoms": ["O 0.01 -0.69 1.15", "As 0.45 0.68 -2.22", "O 0.99 -0.35 1.92", "O 1.31 -0.24 -1.05", "O -0.47 1.48 -1.01", "O 1.76 2.01 -2.33", "O -0.40 1.50 -3.73", "O 1.28 -0.17 -3.73", "O -0.92 -0.69 -2.36", "O 1.83 2.05 0.55", "Ge -1.75 -1.51 2.11", "O -0.51 1.59 2.09", "Ge -1.83 -1.61 -1.05", "O -2.40 -2.17 0.55", "O -0.43 -2.90 2.00", "O -0.94 -0.66 3.51", "O 1.82 -2.43 0.52"], "next_state_found": {"method": "HSE06", "higher_by_eV": {"HSE06": 0.29}, "net_spin_μB": 1, "structure": "One O lies between the sites, with 1 O at 1.29 Å and 1 Ge at 2.16 Å. One As lies on a 6-fold site of Ge, with 6 O at 1.72 to 1.93 Å. A 6-fold site of Ge is empty, 1.57 Å from the O and 3.35 Å from the As. A 3-fold site of O is empty, 1.11 Å from the O and 3.85 Å from the As. The two empty sites are 1.91 Å apart. Those two atoms are 4.42 Å apart. Its largest moments, in μB, are 0.58 on O and 0.34 on O."}}, {"method": "HSE06", "charge": -1, "stable_for_fermi_levels_eV": null, "net_spin_μB": 2, "structure": "One As lies on a 6-fold site of Ge, with 6 O at 1.71 to 1.93 Å. A 6-fold site of Ge is empty, 2.74 Å from the As. Its largest moments, in μB, are 0.88 on O and 0.88 on O.", "energy_eV": {"HSE06": 3748.285}, "of_which_Kumagai_Oba_correction_eV": 0.366}, {"method": "HSE06", "charge": -2, "stable_for_fermi_levels_eV": [1.49, 1.77], "net_spin_μB": 1, "structure": "One As lies on a 6-fold site of Ge, with 6 O at 1.71 to 1.93 Å. A 6-fold site of Ge is empty, 2.74 Å from the As. Its largest moments, in μB, are 0.90 on O.", "energy_eV": {"HSE06": 3749.689}, "of_which_Kumagai_Oba_correction_eV": 0.995, "nearest_atoms": ["As 0.00 0.00 -1.37", "O 0.88 0.88 -0.20", "O -0.88 -0.88 -0.20", "O -1.33 1.34 -1.50", "O 1.34 -1.33 -1.50", "O -0.84 -0.84 -2.89", "O 0.84 0.84 -2.89", "O -0.91 -0.89 2.86", "O 1.40 -1.42 1.38", "O 0.91 0.91 2.89", "O -1.42 1.41 1.38"], "next_state_found": {"method": "HSE06", "higher_by_eV": {"HSE06": 0.25}, "net_spin_μB": 1, "structure": "One As lies on a 6-fold site of Ge, with 6 O at 1.71 to 1.93 Å. A 6-fold site of Ge is empty, 2.74 Å from the As. Its largest moments, in μB, are 0.86 on O."}}, {"method": "HSE06", "charge": -3, "stable_for_fermi_levels_eV": [1.77, 3.74], "net_spin_μB": 0, "structure": "One As lies on a 6-fold site of Ge, with 6 O at 1.71 to 1.94 Å. A 6-fold site of Ge is empty, 2.73 Å from the As.", "energy_eV": {"HSE06": 3751.458}, "of_which_Kumagai_Oba_correction_eV": 1.829, "nearest_atoms": ["As 0.00 0.00 -1.37", "O 0.88 0.88 -0.20", "O -0.88 -0.88 -0.20", "O -1.33 1.33 -1.50", "O 1.34 -1.34 -1.50", "O -0.84 -0.84 -2.90", "O 0.84 0.84 -2.90", "O 0.92 0.91 2.89", "O -0.91 -0.91 2.89", "O 1.42 -1.42 1.37", "O -1.42 1.42 1.37"]}], "search": {"charges_tried": [-5, -4, -3, -2, -1, 0, 1, 2, 3], "r2SCAN_relaxations_in_the_small_cell": 615, "r2SCAN_relaxations_in_the_main_cell": 70, "HSE06_relaxations": 49}, "host_crystal": {"lattice": "relaxed in r²SCAN", "primitive_cell_Å": ["0.0000 0.0000 2.8698", "4.4105 0.0000 0.0000", "0.0000 4.4105 0.0000"], "atoms_Å": ["Ge 0.0000 0.0000 0.0000", "Ge 2.2052 2.2052 1.4349", "O 1.3496 1.3496 0.0000", "O 3.0609 3.0609 0.0000", "O 0.8556 3.5549 1.4349", "O 3.5549 0.8556 1.4349"], "static_permittivity_in_r2SCAN_xx_yy_zz": [14.1, 14.1, 10.4], "supercells": {"small": {"atoms": 84, "nearest_image_Å": 9.7}, "main": {"atoms": 144, "nearest_image_Å": 12.3, "matrix": [[3, 0, 2], [-3, 2, 0], [-3, 0, 2]], "k_point": [0.23, -0.23, 0.25]}, "large": {"atoms": 360, "nearest_image_Å": 16.4}}}, "notes_on_the_results": {"notes_with_values_in_HSE06_unless_they_name_another_method": ["As_Ge–v_Ge(+1) is metastable: in r²SCAN the same atoms are 0.18 eV lower as another defect, which isn't counted and wasn't itself searched. There: One O lies 0.76 Å from a 6-fold site of Ge, with 2 O at 1.40 to 1.48 Å. One As lies on a 6-fold site of Ge, with 6 O at 1.71 to 1.94 Å. A 3-fold site of O is empty, 1.53 Å from the O and 4.37 Å from the As. Those two atoms are 3.36 Å apart.", "As_Ge–v_Ge(+1) has more of the host's atoms off their sites than at -3, so its further carriers may be held by the rearranged host as much as by the defect.", "As_Ge–v_Ge(0) has more of the host's atoms off their sites than at -3, so its further carriers may be held by the rearranged host as much as by the defect.", "In HSE06, for Fermi levels from 0.00 to 0.79 eV, the atoms of As_Ge–v_Ge are lowest at the charge +3, by up to 1.57 eV, with an atom on or near another's site. That is taken as another defect and isn't counted, so the charges that are given as stable there are only metastable. There: One O lies 0.82 Å from a 6-fold site of Ge, with 2 O at 1.36 to 1.41 Å. One O lies between the sites, with 2 O at 1.36 to 1.41 Å. One As lies on a 6-fold site of Ge, with 6 O at 1.73 to 1.88 Å. A 3-fold site of O is empty, 1.68 Å from the O, 1.16 Å from the O and 5.20 Å from the As. A 3-fold site of O is empty, 1.85 Å from the O, 2.88 Å from the O and 3.33 Å from the As. The two empty sites are 2.68 Å apart.", "In r²SCAN, at some Fermi levels, the atoms of As_Ge–v_Ge are lower as another defect of charge +1, which isn't counted. There: One O lies 0.76 Å from a 6-fold site of Ge, with 2 O at 1.40 to 1.48 Å. One As lies on a 6-fold site of Ge, with 6 O at 1.71 to 1.94 Å. A 3-fold site of O is empty, 1.53 Å from the O and 4.37 Å from the As. Those two atoms are 3.36 Å apart.", "As_Ge–v_Ge(+2) has a state in which atoms of the host have joined or left their sites to take the further holes, which isn't counted. It would lie under the less positive charges for a Fermi level below 0.44 eV.", "v_Ge(0) is metastable: in r²SCAN the same atoms are 0.27 eV lower as another defect, which isn't counted and wasn't itself searched. There: One O lies 0.83 Å from a 6-fold site of Ge, with 2 O at 1.37 to 1.53 Å. A 3-fold site of O is empty, 1.73 Å from the O.", "v_Ge(0) has more of the host's atoms off their sites than at -4, so its further carriers may be held by the rearranged host as much as by the defect.", "v_Ge(-1) has more of the host's atoms off their sites than at -4, so its further carriers may be held by the rearranged host as much as by the defect.", "v_Ge(-4) has a charge correction of 3.1 eV, so its energy is less sure.", "In r²SCAN, at some Fermi levels, the atoms of v_Ge are lower as another defect of charge +1, which isn't counted. There: One O lies 0.68 Å from a 6-fold site of Ge, with 2 O at 1.40 to 1.43 Å. A 3-fold site of O is empty, 1.97 Å from the O. Its largest moments, in μB, are 0.48 on O and 0.29 on O.", "v_Ge(+1) has a state in which atoms of the host have joined or left their sites to take the further holes, which isn't counted. It would lie under the less positive charges for a Fermi level below 1.40 eV.", "v_Ge(+2) has a state in which atoms of the host have joined or left their sites to take the further holes, which isn't counted. It would lie under the less positive charges for a Fermi level below 0.95 eV."]}, "run_times": ["search of many r²SCAN relaxations, four at a time, in the small cell, 15 runs (83 to 84 atoms): 827 to 3,656 s each on 16 vCPUs (AMD EPYC).", "r²SCAN relaxation, in the main cell, 72 runs: 38 to 3,138 s each on 8 vCPUs (AMD EPYC, Intel Xeon).", "HSE06 band edges, in the primitive cell (6 atoms): 9 s on 32 vCPUs (AMD EPYC).", "r²SCAN band edges, in the primitive cell, 2 runs (6 atoms): 5 to 11 s each on 32 vCPUs (AMD EPYC).", "HSE06 relaxation, in the main cell, 50 runs: 5 to 32 s each on one H100.", "r²SCAN relaxation, in the large cell, 5 runs: 5 to 14 s each on one H100.", "PBE0 relaxation, in the main cell, 5 runs: 5 to 11 s each on one H100.", "PBE0 band edges, in the primitive cell (6 atoms): 12 s on 32 vCPUs (AMD EPYC)."]}